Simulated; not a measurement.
{"formula": "C16H20CoMo6N6O22", "space_group": "P-1", "property": "effective masses", "method": {"name": "r²SCAN+rVV10 without spin–orbit coupling or phonons, as the bare bands' conductivity masses, averaged over each edge's carriers at 300 K", "program": "The DFT code and BoltzTraP2 26.3.1"}, "notes": ["A carrier's mass is the harmonic mean over directions.", "The distance to the next band is the least at one k-point, among the states within 0.1 eV of the edge.", "A density-of-states mass is that of one band with both spins which would hold as many carriers.", "The moments are held in their order, which a real crystal may have lost at 300 K. Another order, even of nearly the same energy, can halve or double a heavy mass.", "Values are capped at 50 mₑ. A heavier mass is only rough, and the interpolation's noise can make it far too light.", "Coordinates of k are in the reciprocal axes of the conventional cell.", "The remaining notes are on the crystal's structure and ground state.", "Without a U, the gap in r²SCAN+rVV10 of a compound with moments on an open d shell can be several times too narrow.", "r²SCAN+rVV10 can choose the wrong magnetic order, or give one to a crystal that really has none."], "caution": "Some of these results are doubtful; see the notes after them.", "values": {"electron_mass_mₑ": 6.2, "electron_masses_by_direction_mₑ": {"along a": 2.3, "at 12° from b": 21, "at 7° from the normal to the ab plane": "over 50"}, "electron_mass_within_layers_mₑ": 4.5, "electron_density_of_states_mass_mₑ": 3.9, "effective_density_of_conduction_states_at_300_K_per_cm3": 1.9e+20, "conduction_bottom_at": "zone-boundary point k = (0.5, 0, 0)", "distance_to_the_next_conduction_band_of_its_spin_eV": 0.08, "distance_to_the_conduction_bottom_of_the_other_spin_eV": 0.11, "hole_mass_mₑ": 17, "hole_masses_by_direction_mₑ": {"along c": 5.8, "at 13° from the normal to the ac plane": "over 50", "at 3° from the normal to the bc plane": "over 50"}, "hole_mass_within_layers_mₑ": 12, "hole_density_of_states_mass_mₑ": 8.3, "effective_density_of_valence_states_at_300_K_per_cm3": 6e+20, "valence_top_at": "zone-boundary point k = (0.5, −0.5, 0)", "distance_to_the_next_valence_band_of_its_spin_eV": 0.01, "distance_to_the_valence_top_of_the_other_spin_eV": 0.58}, "structure": {"cell": {"a": 7.59, "b": 9.994, "c": 10.152, "alpha": 106.77, "beta": 92.26, "gamma": 99.19}, "sites": [["Co", "1a", 0, 0, 0], ["Mo", "2i", -0.004, 0.0954, 0.3803], ["Mo", "2i", 0.3043, 0.1949, 0.6433], ["Mo", "2i", 0.5059, 0.9257, 0.642], ["C", "2i", 0.1603, 0.7199, 0.8872], ["C", "2i", 0.1685, 0.6069, 0.3022], ["C", "2i", 0.1851, 0.6418, 0.0689], ["C", "2i", 0.2195, 0.6133, 0.9306], ["C", "2i", 0.2152, 0.5373, 0.3932], ["C", "2i", 0.2245, 0.5698, 0.1685], ["C", "2i", 0.3243, 0.4603, 0.1316], ["C", "2i", 0.3704, 0.3965, 0.2277], ["O", "2i", -0.0018, 0.728, 0.5912], ["O", "2i", 0.0109, 0.0301, 0.2029], ["O", "2i", 0.0468, 0.1264, 0.5974], ["O", "2i", 0.2537, 0.96, 0.6198], ["O", "2i", 0.2586, 0.0882, 0.4101], ["O", "2i", 0.2613, 0.1009, 0.0154], ["O", "2i", 0.3173, 0.2371, 0.821], ["O", "2i", 0.3336, 0.3546, 0.6074], ["O", "2i", 0.4249, 0.7513, 0.6255], ["O", "2i", 0.4508, 0.9953, 0.1832], ["O", "2i", 0.4808, 0.8736, 0.4043], ["N", "2i", 0.0929, 0.8082, 0.9904], ["N", "2i", 0.1074, 0.7587, 0.0989], ["N", "2i", 0.3162, 0.4365, 0.355], ["H", "2i", 0.0697, 0.8143, 0.1907], ["H", "2i", 0.09, 0.6897, 0.3372], ["H", "2i", 0.1617, 0.7362, 0.7867], ["H", "2i", 0.1759, 0.5604, 0.4972], ["H", "2i", 0.2759, 0.5257, 0.8692], ["H", "2i", 0.3039, 0.1364, 0.9398], ["H", "2i", 0.351, 0.0564, 0.0497], ["H", "2i", 0.3497, 0.3884, 0.4269], ["H", "2i", 0.3658, 0.4237, 0.0285], ["H", "2i", 0.4507, 0.3144, 0.2078]], "relaxed_in": "r²SCAN+rVV10", "starting_structure": "a measured one from the Crystallography Open Database"}, "ground_state": {"method": "r²SCAN+rVV10", "program": "dft", "energy_above_hull_meV_per_atom": 151, "magnetic_order": "ferromagnetic", "kind_of_order_is_decided_in_this_method": false}, "notes_on_the_results": {"notes": ["Electrons, whose edge lies at the zone-boundary point k = (0.5, 0, 0): 2.33 mₑ along a, 20.8 at 12° from b and 140 at 7° from the normal to the ab plane, with a harmonic mean of 6.19. Within the layers the mass runs from 2.33 mₑ along a to 72 at 2° from c, with a harmonic mean of 4.51, or 4.45 with the heavier counted as 50. Their density-of-states mass, that of one band with both spins which would hold as many carriers as all their valleys do, is 3.90 mₑ. At the edge's own wavevector, the next band of its spin lies 0.15 eV higher. Among the states within 0.1 eV of the edge, that vertical distance falls to about 0.08 eV. The other spin's edge lies about 0.11 eV higher.", "The valence band comes within 0.02 eV of its top at the zone-boundary point k = (0.5, 0, 0) too.", "Holes, whose edge lies at the zone-boundary point k = (0.5, −0.5, 0): 5.85 mₑ along c, 250 at 13° from the normal to the ac plane and 1600 at 3° from the normal to the bc plane, with a harmonic mean of 17.1. Within the layers the mass runs from 5.85 mₑ along c to 1300 at 2° from a, with a harmonic mean of 11.6, or 10.5 with the heavier counted as 50. Their band comes within 0.02 eV of that edge at the zone-boundary point k = (0.5, 0, 0), where the gap counts as direct. Their density-of-states mass, that of one band with both spins which would hold as many carriers as all their valleys do, is 8.35 mₑ. At the edge's own wavevector, the next band of its spin lies 0.07 eV lower. Among the states within 0.1 eV of the edge, that vertical distance falls to about 0.01 eV. The other spin's edge lies about 0.58 eV lower.", "HSE06 puts the conduction bottom at zone-boundary point k = (0.5, 0, −0.5), so the electrons' masses may differ from these.", "The gap of these bands, 1.40 eV, is well under HSE06's, 2.98, but HSE06 can overstate the gaps of such compounds, so either may be the nearer.", "The remaining notes are on the crystal's structure and ground state.", "The magnetic order is undecided, since the lowest states are too close to rank with confidence. The spins lie 7.6 Å or more apart and hardly couple, so they would be paramagnetic at all but the lowest temperatures.", "The gap depends on the order: in r²SCAN+rVV10 and on the same k-points, another state, with opposed spins and no net moment, has a gap that is 0.06 eV wider."], "on_the_method": {"known_error": "We have no test on magnets or on bands as narrow as its electrons' and holes', whose masses depend strongly on the functional, and whose real carriers often hop as small polarons."}}, "run_times": {"this_property": ["r²SCAN+rVV10 single point with band energies, 7 runs (71 atoms, 72 k-points, spin-polarised): from 96 s (bands at 42 k-points) to 3.8 min (bands at 160 k-points) on 16 vCPUs (AMD EPYC), summing to 22 min.", "BoltzTraP2, band interpolation and Boltzmann transport (71 atoms, 11 bands, 436 irreducible k-points): 7 s on 4 vCPUs (AMD EPYC).", "Together these used 5.9 vCPU-hours."]}}